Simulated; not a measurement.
{"formula": "La4As2P", "space_group": "Cmcm", "property": "magnetic ground state among collinear orders", "method": {"name": "r²SCAN+rVV10", "program": "dft", "known_error": "On metals with no moment on V to Ni or in an f shell in our tests, it told rightly whether a magnet has a net moment or is an antiferromagnet in 4 of 7, gave moments to 7 of 18 that have no magnetic order, and made weak magnets' moments several times too large. Its competing phases and elements may have used any of our builds. Put on one zero, their energies agreed within 0.13 meV per atom in nine of ten, but about one magnetic run in fifty ended in another state."}, "notes": ["The moments are spins alone, and a site's is that within a sphere whose radius is about 0.4 of its atom's shortest bond.", "A label such as La2 counts that element's sites, in the structure's order."], "caution": "Some of these results are doubtful; see the notes after them.", "structure": {"cell": {"a": 4.237, "b": 14.143, "c": 13.974}, "sites": [["La", "4a", 0, 0, 0], ["La", "4c", 0, 0.4562, 0.25], ["La", "8f", 0, 0.2774, 0.6292], ["As", "8f", 0, 0.36, 0.0623], ["P", "4c", 0, 0.1022, 0.25]], "relaxed_in": "r²SCAN+rVV10", "starting_structure": "a calculated one from the Alexandria database"}, "values": {"magnetic_order": "antiferromagnetic", "kind_of_order_is_decided_in_this_method": true, "net_moment_μB_per_formula_unit": 0.0, "site_moments_μB": {"La2": [0.08, -0.08], "La3": [0.05, -0.05]}, "list_of_orders": [{"order": "the ground state's order", "energy_meV_per_magnetic_atom": -6.7}, {"order": "parallel spins", "energy_meV_per_magnetic_atom": 0}, {"order": "no moments", "energy_meV_per_magnetic_atom": 5.5}]}, "ground_state": {"method": "r²SCAN+rVV10", "program": "dft", "energy_above_hull_meV_per_atom": 89}, "notes_on_the_results": {"notes": ["By their coarse meshes of k-points, the list's energies can be several meV off.", "Spins are parallel out to 4.24 Å, and opposed in all of the La3–La3 pairs at 4.26 Å and in none of the La2–La3 pairs at 4.27 Å. The spins form (001) layers 1.7 to 3.6 Å apart, three up and three down. Only some starts reach its moments, and DFT often gives such a metal moments that the real one lacks, so this one's may not be real.", "This is the lowest state found from eight collinear starts. The list's distances and energies, per magnetic atom, are from rougher runs with fewer k-points, on the structure relaxed from parallel spins. With the full k-points, and relaxed only where that promised a gain, this state lies 7.5 meV per magnetic atom below parallel spins. Relaxing this order promised next to no gain, so its structure is the one to which the parallel start relaxed. Most of the moment lies outside the spheres of the atoms that count as magnetic, so these energies aren't couplings between those atoms' spins. The atoms that count as magnetic here are 3/4 of the La."]}}